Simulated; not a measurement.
{"step": "MoCp(CO)2(NO)* + O* → MoCp(CO)(NO)* + CO2*", "abbreviations": {"Cp": "cyclopentadienyl, C5H5"}, "face": "Mo(110)", "about": "Part of a network of reactions for the thermal atomic layer deposition of Mo on itself. The slab was cut from the crystal at rev-vdW-DF2's lattice (a = 3.149 Å), and is 6.7 Å thick, with its lowest 50% of atoms held. In rev-vdW-DF2's tests of this slab with Cl, CO and an adatom, a finer k-mesh than the energies' moved an energy of adsorption by up to 0.03 eV (1.5%), a wider cell (where the site was the same) by 0.02 eV (0.8%), and more held layers by 0.02 eV (0.9%), where the percentages are of those energies' mean size. ", "method": "Plane-wave PAW DFT in our DFT code. rev-vdW-DF2 made the structures and vibrations, from starts that learned potentials proposed, and r²SCAN+rVV10, optB88-vdW and RPBE are single points on those structures. optB88-vdW is close kin to rev-vdW-DF2, so their agreement shows little, and RPBE has no dispersion, so it binds large fragments too weakly. A star marks what is adsorbed. Each fragment is alone in its cell on a clean face, where a film that grows is crowded and rough. Energies are electronic, with no zero-point energy unless they say so. The slab is Mo100, with its lowest 50 atoms held, in a cell of 1.75 nm² by 25 Å, with a dipole correction. Its k-mesh is 2×2 shifted for structures and 3×3 for energies, which are extrapolated from a Gaussian smearing of 0.2 eV. Each energy had a search for lower electronic states. rev-vdW-DF2's also tested for a magnet, and the other methods have spin only where it found one. Wavenumbers are with the slab held still, so by the reduced mass the stretch of a bond to one of its atoms is too low, by up to about half where that atom is much the lighter. Reactants and products are each at their lowest found, and apart, from runs that aren't among those timed here. For a metal complex that any cycle doses, a whole silane, H2, O2, O3 and N2O, that is only among the forms in which it lands from the gas. Atoms count as bonded within 1.22 times the sum of their covalent radii plus 0.1 Å, and hollows of different stacking aren't told apart.", "search": "The learned potential PET-MAD began 36 scans and 80 guesses with the bonds half made, and refined the lowest, which it also tried at 24 other places. Another learned potential climbed from 32 copies of the lowest tops. DFT tried 1 of the lowest paths, and a lower one may exist. Moves between sites and conformers are taken to be faster than the step. One calculator jumped between all these structures, which is the likely cause of any warning on its trajectory's energy.", "known_errors": ["Against 15 barriers of small molecules on Ru, Rh, Ir and NiAl, derived from measurements (three are those of functionals that match molecular beams, one of them RPBE), the mean absolute error was 0.41 eV (46% of the mean size) in rev-vdW-DF2, 0.50 (55%) in r²SCAN+rVV10, 0.35 (39%) in optB88-vdW and 0.16 (18%) in RPBE. On average rev-vdW-DF2 put the 7 from the gas 0.56 eV (77%) too low, the 5 splittings on the surface 0.29 eV (31%) too low and the 3 recombinations 0.28 eV (22%) too high. In rev-vdW-DF2, 29 differences between them of over 0.2 eV (0.87 on average) were 58% off, and 86% had the right sign. So rev-vdW-DF2 missed our pass mark (0.2 eV and 25%, with differences under 50% off and 85% right in sign). RPBE met it. Trends between faces are barely tested. No measured case had a halogen, a precursor or a large ligand, or was on Mo or a silicide.", "In all 26 whole reactions that were checked against tabulated enthalpies (of metal halides, carbonyls and RuO₄), all four methods put the way from the gaseous precursor to the film too far uphill, by a mean 1.6 to 1.9 eV a molecule (47% to 57% of the mean size). Their spread doesn't show this error, and how it's shared among the steps is unknown.", "A random 162 steps were searched again on PET-MAD alone, about three times as hard and from another seed. In rev-vdW-DF2 its top was over 0.1 eV lower (about 14% of a typical barrier) in 24, and that much higher in 11. Only 10 of the lower ones were converged saddles that lead to the products, and those were at most 0.5 eV lower.", "As a test of the program alone, VASP made r²SCAN+rVV10 single points on the same structures for 1099 steps of smaller fragments without spin. Its barriers differed from our DFT code's by a mean 0.004 eV (0.6% of their mean size), and by at most 0.03."], "outcome": "On the lowest proposed path DFT couldn't converge this step's saddle, so the barrier is only an estimate, which may be too high or too low. The top is no stationary point: DFT relaxed it with its reacting coordinates held where PET-MAD's path was highest, and with springs on any other bond within the adsorbate that was about to part. ", "reaction_energy_eV": {"rev-vdW-DF2": 1.43, "r²SCAN+rVV10": 1.43, "optB88-vdW": 1.43, "RPBE": 1.4, "range": "0.03 eV, 2% of their mean size (0.00 eV without RPBE)", "signs": "agree"}, "in_rev-vdW-DF2": {"apart": {"MoCp(CO)2(NO)*": "Mo to 3 Mo; C to 3 Mo (×2); O to 2 Mo (×2); O to 1 Mo; N to 3 Mo", "O*": "O to 3 Mo", "MoCp(CO)(NO)*": "Mo to 4 Mo; C to 3 Mo; O to 2 Mo (×2); N to 3 Mo", "CO2*": "O to 2 Mo (×2); C to 2 Mo"}, "at_the_top": {"bonds_to_the_slab_Å": {"Mo1–Mo(s)": [2.72, 2.85, 2.92], "C12–Mo(s)": [2.06, 2.16, 2.17, 2.44], "O13–Mo(s)": [2.23, 2.23], "C14–Mo(s)": [2.19, 2.29, 2.39], "O15–Mo(s)": [2.17, 2.27], "N16–Mo(s)": [2.05, 2.08, 2.33], "O17–Mo(s)": [2.07, 2.13], "O18–Mo(s)": [2.02, 2.1, 2.33]}, "own_bonds_Å": {"Mo1–C2": 2.37, "Mo1–C4": 2.37, "C2–C4": 1.42, "Mo1–C6": 2.33, "C4–C6": 1.43, "Mo1–C8": 2.33, "C6–C8": 1.42, "Mo1–C10": 2.35, "C2–C10": 1.43, "C8–C10": 1.43, "C12–O13": 1.32, "Mo1–C14": 1.99, "C14–O15": 1.34, "Mo1–N16": 2.02, "N16–O17": 1.64, "Mo1–O18": 2.1}, "bader_charge_e": -3.98, "bader_charges_e": {"Mo1": 1.42, "C2": -0.12, "C4": -0.12, "C6": -0.13, "C8": -0.12, "C10": -0.14, "C12": -0.05, "O13": -1.07, "C14": -0.19, "O15": -1.1, "N16": -0.94, "O17": -0.79, "O18": -1.06}, "work_function_eV": {"clean": 4.84, "with_it": 4.28}, "d_band_centre_of_the_bonded_atoms_when_clean_eV": -0.2, "largest_move_of_a_slab_atom_Å": 0.37, "wavenumbers_cm-1": "574i 107i 31 58 63 138 149 151 226 239 252 273 277 298 319 327 333 353 368 389 444 445 458 481 531 538 588 588 628 640 792 811 821 823 829 897 903 996 1002 1048 1053 1108 1130 1170 1249 1342 1349 1411 1420 3132 3138 3148 3149 3158"}}, "notes": ["Whatever has over nine atoms other than H is in a wider cell than the rest. Each energy is taken against its own cell's clean slab."], "run_times": ["a search for a fragment's poses with the learned potential PET-MAD (117 atoms): 1,291 s on 16 vCPUs (AMD EPYC).", "a search for a step's saddles with the learned potential PET-MAD (118 atoms): 5,846 s on 16 vCPUs (AMD EPYC).", "rev-vdW-DF2 search for a saddle and its ends in our DFT code, with the learned potential PET-MAD choosing the steps (118 atoms): 16,534 s on 16 vCPUs (AMD EPYC).", "rev-vdW-DF2 relaxation of a slab in our DFT code (100 atoms): 112 s on 16 vCPUs (AMD EPYC).", "rev-vdW-DF2 single point on a slab in our DFT code, with a search for lower electronic states, 3 runs (100 to 118 atoms): 64 to 813 s each on 16 vCPUs (AMD EPYC).", "r²SCAN+rVV10 single point on a slab in our DFT code, with a search for lower electronic states, 2 runs (100 to 118 atoms): 253 to 512 s each on 16 vCPUs (AMD EPYC).", "optB88-vdW single point on a slab in our DFT code, with a search for lower electronic states, 2 runs (100 to 118 atoms): 78 to 187 s each on 16 vCPUs (AMD EPYC).", "RPBE single point on a slab in our DFT code, with a search for lower electronic states, 2 runs (100 to 118 atoms): 63 to 140 s each on 16 vCPUs (AMD EPYC, Intel Xeon).", "searches for saddles and their ends with a learned potential, and not DFT (118 atoms): 39 s on one shared H100.", "rev-vdW-DF2 force constants of an adsorbate by finite differences in our DFT code, 3 runs (118 atoms): 1,752 to 2,380 s each on 16 vCPUs (AMD EPYC)."]}